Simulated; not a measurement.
{"material": "amorphous Mo₄₄B₂₆Zn₁₈Al₁₂", "nominal_atomic_percent": {"Al": 12.0, "B": 26.0, "Mo": 44.0, "Zn": 18.0}, "how_its_cells_were_made": "The learned potential PET-MAD-S 1.6 cooled 6 melts of about 100 atoms (starting temperature 3400 to 3600 K) at 93 to 99 K/ps, with its pressure corrected to DFT's, to 45% of their starting temperature, and then to 300 K in a few ps. VASP, in r²SCAN at one k-point, without spin, then relaxed each glass's atoms and volume at 0 K. So fast a quench leaves more disorder than a real glass has, and the composition may really crystallise or unmix.", "cell": "Number 6 of 6. One cell's values scatter about the glass's.", "atoms_in_the_cell": {"Al": 12, "B": 26, "Mo": 44, "Zn": 18}, "structure": {"method": "A learned potential's quench, relaxed in r²SCAN by VASP.", "cubic_cell_side_angstrom": 10.874, "positions_angstrom": {"Al": [[4.47, 8.96, 5.32], [5.01, 0.06, 0.28], [8.54, 8.54, 5.65], [7.82, 6.38, 4.57], [4.4, 9.8, 2.86], [7.39, 7.25, 10.4], [6.94, 10.84, 2.42], [5.01, 8.44, 9.9], [4.02, 0.41, 6.96], [0.01, 2.95, 2.81], [9.37, 4.74, 1.97], [6.48, 1.08, 8.75]], "B": [[6.81, 2.17, 4.92], [6.78, 9.92, 5.76], [2.31, 8.84, 2.99], [1.59, 9.47, 10.57], [8.81, 6.13, 9.26], [0.78, 8.86, 3.82], [4.4, 1.46, 9.18], [3.32, 6.03, 6.37], [6.68, 0.68, 6.55], [10.46, 10.39, 8.18], [4.64, 5.91, 9.05], [8.36, 2.73, 4.44], [1.09, 1.96, 0.96], [1.31, 2.78, 6.5], [5.22, 2.82, 4.44], [5.51, 7.18, 8.11], [1.18, 2.9, 10.2], [3.75, 4.79, 7.66], [2.5, 9.37, 6.64], [3.52, 6.83, 10.15], [5.8, 5.52, 3.87], [3.02, 5.98, 1.01], [5.45, 3.52, 0.95], [10.68, 3.61, 6.23], [9.93, 0.65, 6.93], [3.74, 4.27, 0.54]], "Mo": [[4.09, 4.28, 2.67], [2.3, 7.63, 5.16], [0.79, 0.59, 9.96], [5.42, 2.69, 6.87], [9.06, 0.94, 9.31], [10.49, 4.73, 9.77], [1.39, 6.72, 2.45], [3.29, 7.41, 7.95], [4.09, 6.94, 3.22], [1.48, 4.99, 7.0], [0.31, 8.89, 1.43], [1.37, 4.41, 1.09], [5.39, 0.5, 4.72], [6.7, 8.68, 3.86], [10.78, 1.73, 5.1], [8.22, 10.2, 7.57], [7.54, 4.66, 0.17], [9.87, 2.62, 0.28], [7.08, 1.83, 0.43], [9.93, 6.67, 0.38], [6.89, 3.8, 2.86], [2.67, 2.5, 8.31], [1.32, 7.17, 10.22], [5.15, 3.62, 9.49], [10.87, 9.67, 5.74], [3.27, 10.42, 9.25], [3.23, 2.22, 0.15], [0.4, 0.26, 2.93], [4.85, 1.67, 2.45], [2.41, 10.67, 4.59], [3.18, 8.34, 0.93], [2.59, 4.86, 9.61], [5.47, 6.69, 5.94], [9.69, 4.49, 4.6], [1.39, 0.54, 7.09], [8.39, 0.35, 4.97], [10.74, 2.63, 8.25], [2.45, 10.84, 1.4], [3.07, 2.27, 5.31], [6.89, 4.33, 5.58], [5.2, 5.87, 0.4], [5.68, 9.3, 7.6], [8.4, 2.32, 6.68], [9.82, 8.86, 9.78]], "Zn": [[10.72, 6.91, 7.97], [8.35, 8.65, 1.41], [10.69, 6.85, 5.39], [1.17, 8.99, 8.29], [4.16, 4.57, 5.27], [7.94, 3.29, 9.01], [8.75, 1.68, 2.59], [9.39, 10.85, 0.83], [1.73, 4.65, 4.19], [6.69, 5.3, 8.14], [2.32, 2.24, 2.83], [7.84, 7.57, 7.9], [7.28, 9.96, 10.21], [9.36, 9.49, 3.4], [9.68, 7.03, 3.05], [7.18, 6.42, 2.16], [5.84, 8.39, 1.39], [9.23, 4.96, 7.26]]}}, "density": {"method": "The volume that VASP's r²SCAN gave after the learned potential's quench.", "known_error": "Against 31 measured amorphous metals it was 3% high on average, and its root-mean-square error in a change was 9%.", "g_per_cm3": 7.75}, "resistivity": {"method": "Calculated by the Kubo–Greenwood formula, in r²SCAN without spin, by our plane-wave PAW DFT code, at 500 eV on a shifted 3×3×3 mesh. The formula's delta function is broadened to a half-width of 0.1 eV at 1/e of its height. The conductivity is averaged over the axes. The structure is VASP's relaxed one, with no thermal motion, so the temperature enters only by the Fermi function. Spin–orbit coupling, localisation beyond the cell, and a real sample's impurities, voids and surfaces are left out.", "known_error": "It narrowly missed our bar on 93 measured amorphous metals with under 40% of Mn, Fe and Co. It was about 10% low on average, and the root-mean-square error of the logarithm was 26% (32% among films), against 53% for one constant. By a split made afterwards, the 71 that are based on transition metals give 21% against 28%, with 83% of clearly different pairs in the right order, where our bar is 85%. All ten that measure over 300 µΩ cm came out at 0.4 to 0.7 of that. Only one of the 93 held nitrogen, and none was a boride or phosphide of an early transition metal.", "cautions": ["Some of these results are doubtful; see the notes after them."], "at_300_k_microohm_cm": 216.0, "at_other_broadenings_microohm_cm": {"0.05 eV": 211.0, "0.2 eV": 202.0, "0.4 eV": 186.0}, "notes_on_the_results": {"cautions": ["In this cell, the program found no broadening at which the conductivity is level at 300 K.", "The ten checked alloys that were calculated at over 200 µΩ cm came out at 0.5 to 1.4 of their measured values, and mostly too low."]}}, "density_of_states": {"method": "Our sums over the same levels, in r²SCAN without spin, by our plane-wave PAW DFT code, each broadened by exp(−x²/s²) with s = 0.15 eV, and counting both spins.", "known_error": "It wasn't checked against measurements. A measured Sommerfeld coefficient is larger than the bare one, by the electrons' coupling to vibrations and spins.", "at_the_fermi_level_per_ev_and_atom": 0.44}, "run_times": ["r²SCAN ground state and Kubo–Greenwood sums in our DFT code (100 atoms): 140 s on 16 vCPUs (AMD EPYC)."]}